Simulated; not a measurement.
{"formula": "Mg2Zn", "space_group": "P-62m", "property": "electric field gradients and quadrupole couplings", "method": {"name": "r²SCAN", "program": "dft", "known_error": "In our tests on 74 crystals, 83 quadrupole couplings of various elements lay typically 10% from the measured ones, and within 25% four times in five, though small ones can be far off."}, "notes": ["The gradients are for atoms at rest. Vzz is the tensor's principal value of largest size. A coupling is the size of eQVzz/h, for the isotope's tabulated quadrupole moment Q (Stone, IAEA, INDC(NDS)-0833, 2021). A site's number counts its element's sites in the structure's order."], "caution": "Some of these results are doubtful; see the notes after them.", "values": {"sites": {"Mg1": {"Vzz_1e21_V_per_m2": 0.16, "asymmetry": 0.03, "isotope": "25Mg", "quadrupole_coupling_size_MHz": 0.755, "highest_NQR_line_MHz": 0.226}, "Mg2": {"Vzz_1e21_V_per_m2": -0.36, "asymmetry": 0.37, "isotope": "25Mg", "quadrupole_coupling_size_MHz": 1.72, "highest_NQR_line_MHz": 0.502}, "Zn1": {"Vzz_1e21_V_per_m2": 3.41, "asymmetry": 0.0, "Vzz_axis": "along c", "isotope": "67Zn", "quadrupole_coupling_size_MHz": 10.1, "highest_NQR_line_MHz": 3.02}, "Zn2": {"Vzz_1e21_V_per_m2": 3.49, "asymmetry": 0.0, "Vzz_axis": "along c", "isotope": "67Zn", "quadrupole_coupling_size_MHz": 10.3, "highest_NQR_line_MHz": 3.09}}}, "structure": {"cell": {"a": 7.837, "c": 3.225}, "sites": [["Mg", "3f", 0.3793, 0, 0], ["Mg", "3g", 0.7173, 0, 0.5], ["Zn", "1a", 0, 0, 0], ["Zn", "2d", "1/3", "2/3", 0.5]], "relaxed_in": "r²SCAN", "starting_structure": "a calculated one from the Alexandria database"}, "ground_state": {"method": "r²SCAN", "program": "dft", "energy_above_hull_meV_per_atom": 12, "magnetic_order": "none"}, "notes_on_the_results": {"notes": ["At Mg1 and Mg2, a coarser mesh of k-points may change the gradient by up to a quarter, or by 0.04 × 10²¹ V/m² where it is small.", "The remaining notes are on the crystal's structure and ground state.", "Another structure of this formula, one from Alexandria in space group Ibam, lies 7 meV per atom below the crystal."]}, "run_times": {"this_property": ["r²SCAN single point with electric field gradients (9 atoms, 3,025 k-points): 16 s on 16 vCPUs (AMD EPYC).", "r²SCAN single point with electric field gradients (9 atoms, 1,280 k-points): 29 s on 4 vCPUs (AMD EPYC).", "Together these used 6.2 vCPU-minutes."]}}